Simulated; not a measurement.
{"formula": "Co3B", "space_group": "I-4", "property": "orbital make-up of the electronic states", "method": {"name": "r²SCAN, with Löwdin's projections of the states", "program": "our DFT code", "known_error": "In our tests on 61 crystals, our DFT code and VASP agreed within 0.05 eV on a centre and 1 point on a share nine times in ten, but another choice of orbitals often changes a share by 10 to 60% of itself, and typically moves a centre by 0.1 eV, or by 0.3 for an early metal's d and 0.7 for a metal's p."}, "notes": ["Our DFT code projects the states on free atoms' orbitals, made orthogonal by Löwdin's method, and our own script averages over energy, so counts and shares are approximate.", "A shell's centre is the mean energy of the middle 80% of its filled states, over all its element's atoms, and its marks are the means around their 10% and 90% points. Its count includes its share of the bonds, so a formally empty shell has one too.", "Energies are from the Fermi level, and states are counted down to −12 eV, or −17 for B 2p. A shell may have gaps between its marks, so its centre is a mean and needn't be a level. Weight in a distant band can pull a mark far out, and the centre too.", "Densities of states are of both spins, and are converged to about 5%, except beside narrow peaks and in dips. Those at the Fermi level are averaged over about 0.1 eV, so beside a steep edge they take in its tail.", "The rest of the states lies in shells that aren't named, such as most elements' outer s, or in no orbital, as between the atoms. Most metals' empty p shells aren't projected on, so their neighbours' counts and shares take in part of that weight.", "The remaining notes are on the crystal's structure and ground state.", "r²SCAN puts the magnetic metals Cr, Fe and Co too low in energy beside many of their compounds, so one that has been made can seem unstable, most of all where that element is among its competing phases.", "r²SCAN can give a metal moments that are too large, or that the real one lacks, and can choose the wrong order."], "structure": {"cell": {"a": 8.423, "c": 4.139}, "sites": [["Co", "8g", 0.0275, 0.1401, 0.2343], ["Co", "8g", 0.0835, 0.6088, 0.006], ["Co", "8g", 0.1743, 0.7183, 0.5054], ["B", "8g", 0.0405, 0.2059, 0.7374]], "relaxed_in": "r²SCAN", "starting_structure": "a guess, made by putting other elements into another crystal's structure, and relaxing or resizing it with learned potentials"}, "values": {"filled_shells": {"Co 3d": {"electrons_per_atom": 7.7, "centre_eV": -2.89, "lower_mark_eV": -5.3, "upper_mark_eV": -0.8}, "B 2p": {"electrons_per_atom": 2.9, "centre_eV": -4.86, "lower_mark_eV": -7.2, "upper_mark_eV": -1.8}}, "states_at_the_fermi_level_per_eV_per_atom": 0.72, "mean_states_per_eV_per_atom_in_ranges_from_the_fermi_level": {"−1.5 to 0 eV": 0.81, "−0.3 to 0 eV": 0.77, "0 to 0.3 eV": 0.84, "0 to 1.5 eV": 0.84}, "shares_at_the_fermi_level_percent": {"Co 3d": 88, "B 2p": 6, "the rest": 6}, "states_at_the_fermi_level_per_eV_per_atom_of_its_element": {"Co 3d": 0.84, "B 2p": 0.16}}, "ground_state": {"method": "r²SCAN", "program": "our DFT code", "energy_above_hull_meV_per_atom": 38, "magnetic_order": "ferromagnetic"}, "notes_on_the_results": {"notes": ["Within 1.5 eV of the Fermi level the density of states, per eV and atom and averaged over about 0.1 eV, is highest (1.26) at the lower end of that range. Within 1.5 eV of the Fermi level it is lowest (0.42) at the upper end of that range."]}, "run_times": {"this_property": ["Our DFT code, r²SCAN single point with density of states (16 atoms, 10×10×10 k-mesh, 18×18×18 k-mesh for the density of states, spin-polarised): 8.7 min on 16 vCPUs (AMD EPYC)."]}}